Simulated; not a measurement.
{"material": "amorphous Zr₇₈P₂₂", "nominal_atomic_percent": {"P": 22.0, "Zr": 78.0}, "how_its_cells_were_made": "The learned potential PET-MAD-S 1.6 cooled 6 melts of about 100 atoms (starting temperature 2300 to 2600 K) at 26 to 28 K/ps, with its pressure corrected to DFT's, to 45% of their starting temperature, and then to 300 K in a few ps. VASP, in r²SCAN at one k-point, without spin, then relaxed each glass's atoms and volume at 0 K. So fast a quench leaves more disorder than a real glass has, and the composition may really crystallise or unmix.", "cell": "Number 3 of 6. One cell's values scatter about the glass's.", "atoms_in_the_cell": {"P": 22, "Zr": 78}, "structure": {"method": "A learned potential's quench, relaxed in r²SCAN by VASP.", "cubic_cell_side_angstrom": 12.755, "positions_angstrom": {"P": [[7.57, 3.33, 7.93], [10.0, 2.88, 12.74], [4.66, 6.16, 6.7], [2.7, 2.42, 9.23], [3.07, 6.94, 12.19], [6.53, 10.11, 11.94], [2.4, 12.41, 6.9], [5.87, 0.67, 1.84], [0.08, 9.67, 0.55], [6.42, 4.27, 11.17], [9.06, 0.02, 9.24], [2.4, 11.59, 10.78], [5.87, 11.17, 7.84], [10.84, 0.34, 3.99], [2.36, 3.51, 0.38], [11.42, 6.92, 6.72], [7.97, 6.9, 8.01], [3.57, 2.1, 4.43], [1.09, 9.96, 5.34], [0.75, 0.27, 1.21], [8.2, 4.6, 3.38], [12.42, 9.14, 9.58]], "Zr": [[2.8, 4.83, 7.98], [6.37, 6.29, 2.38], [10.92, 1.12, 10.89], [11.46, 2.53, 5.67], [7.91, 4.4, 0.69], [1.85, 6.53, 3.82], [5.33, 2.44, 9.57], [9.23, 10.9, 11.39], [9.35, 6.99, 2.81], [3.97, 12.74, 8.89], [7.05, 10.83, 5.39], [7.05, 8.42, 10.04], [2.37, 12.28, 4.21], [5.68, 6.5, 12.03], [8.51, 10.4, 8.03], [0.42, 4.98, 6.21], [2.56, 9.21, 3.31], [2.44, 11.05, 0.85], [8.07, 0.4, 3.59], [8.27, 2.6, 10.45], [6.04, 5.38, 8.83], [11.71, 9.55, 6.87], [2.3, 7.71, 6.43], [4.73, 8.88, 0.8], [6.05, 2.95, 3.3], [9.13, 8.03, 5.82], [7.99, 1.19, 0.4], [7.19, 0.76, 7.58], [3.19, 1.52, 1.91], [5.97, 8.47, 7.27], [4.88, 11.21, 2.99], [3.87, 10.33, 6.15], [10.97, 5.46, 0.85], [7.13, 5.71, 5.58], [4.81, 7.7, 4.47], [5.27, 3.19, 6.43], [6.7, 12.31, 10.32], [12.69, 10.99, 2.93], [0.38, 1.6, 3.49], [0.6, 4.4, 2.64], [7.25, 8.93, 3.22], [2.02, 2.2, 6.53], [3.54, 4.52, 10.88], [9.86, 10.52, 4.12], [4.51, 10.02, 10.07], [10.61, 0.03, 1.34], [10.05, 8.11, 9.05], [0.33, 6.7, 8.96], [10.33, 9.63, 1.37], [10.42, 2.06, 8.21], [7.51, 11.16, 1.32], [0.8, 0.49, 8.98], [12.61, 11.66, 11.77], [3.73, 7.35, 9.46], [3.54, 4.69, 4.68], [12.07, 7.99, 4.25], [0.9, 7.45, 1.32], [0.84, 5.44, 11.91], [4.8, 12.25, 12.44], [5.25, 2.77, 0.15], [4.92, 0.27, 5.7], [8.45, 2.91, 5.5], [0.28, 3.48, 9.15], [1.69, 8.95, 11.33], [10.94, 4.55, 10.74], [11.42, 7.94, 11.72], [3.62, 5.45, 1.54], [12.67, 12.38, 5.98], [10.61, 5.25, 4.63], [11.22, 11.36, 9.04], [8.55, 5.93, 10.63], [10.07, 2.78, 2.7], [12.59, 2.58, 0.36], [1.65, 10.3, 8.4], [9.81, 5.02, 7.73], [2.32, 1.32, 11.62], [9.73, 12.53, 6.44], [8.23, 8.1, 0.13]]}}, "density": {"method": "The volume that VASP's r²SCAN gave after the learned potential's quench.", "known_error": "Against 31 measured amorphous metals it was 3% high on average, and its root-mean-square error in a change was 9%.", "g_per_cm3": 6.24}, "resistivity": {"method": "Calculated by the Kubo–Greenwood formula, in r²SCAN without spin, by our plane-wave PAW DFT code, at 500 eV on a shifted 3×3×3 mesh. The formula's delta function is broadened to a half-width of 0.1 eV at 1/e of its height. The conductivity is averaged over the axes. The structure is VASP's relaxed one, with no thermal motion, so the temperature enters only by the Fermi function. Spin–orbit coupling, localisation beyond the cell, and a real sample's impurities, voids and surfaces are left out.", "known_error": "It narrowly missed our bar on 93 measured amorphous metals with under 40% of Mn, Fe and Co. It was about 10% low on average, and the root-mean-square error of the logarithm was 26% (32% among films), against 53% for one constant. By a split made afterwards, the 71 that are based on transition metals give 21% against 28%, with 83% of clearly different pairs in the right order, where our bar is 85%. All ten that measure over 300 µΩ cm came out at 0.4 to 0.7 of that. Only one of the 93 held nitrogen, and none was a boride or phosphide of an early transition metal.", "cautions": ["Some of these results are doubtful; see the notes after them."], "at_300_k_microohm_cm": 194.0, "at_other_broadenings_microohm_cm": {"0.05 eV": 210.0, "0.2 eV": 186.0, "0.4 eV": 174.0}, "notes_on_the_results": {"cautions": ["In this cell, the program found no broadening at which the conductivity is level at 300 K.", "Among the checked alloys that were calculated at 100 to 200 µΩ cm, one constant did as well as this method (22%), so a small difference from another such alloy may not be real."]}}, "density_of_states": {"method": "Our sums over the same levels, in r²SCAN without spin, by our plane-wave PAW DFT code, each broadened by exp(−x²/s²) with s = 0.15 eV, and counting both spins.", "known_error": "It wasn't checked against measurements. A measured Sommerfeld coefficient is larger than the bare one, by the electrons' coupling to vibrations and spins.", "at_the_fermi_level_per_ev_and_atom": 0.81}, "run_times": ["r²SCAN ground state and Kubo–Greenwood sums in our DFT code (100 atoms): 271 s on 16 vCPUs (AMD EPYC)."]}